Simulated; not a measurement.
{"formula": "Mg6AuIn", "space_group": "P4/mmm", "property": "plasma frequency and Fermi velocity", "method": {"name": "r²SCAN", "program": "The DFT code and BoltzTraP2 26.3.1", "known_error": "In our tests on 28 metals, its plasma frequencies missed the measured ones by 13% in the median and were mostly too high, most of all in the magnets Fe and FeSn, at 1.7 and 2.6 times the measured."}, "notes": ["BoltzTraP2 interpolated the bands from 792 irreducible k-points. The sums over the Fermi surface are at 300 K, without spin–orbit coupling. The plasma frequency is Drude's, unscreened. All electrons are taken to have one mean free path λ, which isn't calculated. Correlations that make electrons heavier are left out."], "structure": {"cell": {"a": 4.396, "c": 8.477}, "sites": [["Mg", "1a", 0, 0, 0], ["Mg", "1b", 0, 0, 0.5], ["Mg", "4i", 0, 0.5, 0.2344], ["Au", "1c", 0.5, 0.5, 0], ["In", "1d", 0.5, 0.5, 0.5]], "relaxed_in": "r²SCAN", "starting_structure": "a calculated one from the Alexandria database"}, "values": {"plasma_frequency_eV": 7.06, "rms_fermi_velocity_1e5_m_per_s": 10.7, "resistivity_times_mean_free_path_1e-16_ohm_m2": 11.2, "lowest_plasma_frequency_eV": 7.05, "highest_plasma_frequency_eV": 7.07, "resistivity_times_mean_free_path_along_best_axis_1e-16_ohm_m2": 11.1, "resistivity_times_mean_free_path_along_worst_axis_1e-16_ohm_m2": 11.2}, "ground_state": {"method": "r²SCAN", "program": "dft", "energy_above_hull_meV_per_atom": 56, "magnetic_order": "none"}, "notes_on_the_results": {"notes": ["The plasma frequency is 7.05 eV in the ab plane and 7.07 along c, with a root mean square of 7.06. On their own k-mesh, these sums have 0.34 states per eV and atom at the Fermi level.", "The resistivity times λ is 11.2 × 10⁻¹⁶ Ω m² in the ab plane and 11.1 along c, with a harmonic mean of 11.2."]}, "run_times": {"this_property": ["r²SCAN single point with band energies, 2 runs (8 atoms, 294 k-points): 18 s (bands at 56 k-points) and 20 s (bands at 126 k-points) on 4 vCPUs (Intel Xeon).", "r²SCAN single point with band energies, 5 runs (8 atoms, 294 k-points): from 7 s (bands at 320 k-points) to 20 s (bands at 792 k-points) on 16 vCPUs (Intel Xeon), summing to 61 s.", "BoltzTraP2, band interpolation and Boltzmann transport, 4 runs (8 atoms): from 11 s (7 bands, 56 irreducible k-points) to 19 s (8 bands, 792 irreducible k-points) on 4 vCPUs (AMD EPYC), summing to 60 s.", "Together these used 23 vCPU-minutes."]}}